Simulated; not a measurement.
{"formula": "RbPbCuF6", "space_group": "Imma", "property": "relaxed structure and formation energy", "method": {"name": "r²SCAN+U (U = 3 eV on Cu)", "program": "dft", "known_error": "On oxides, oxysalts and halides of mono- and divalent Cu in our tests, each left out of the fit of its elements' energies, it missed measured formation enthalpies by 0.02 eV per atom on average. Its competing phases and elements may have used any of our builds. Put on one zero, their energies agreed within 0.13 meV per atom in nine of ten, but about one magnetic run in fifty ended in another state."}, "notes": ["The values with spin–orbit coupling rest on a further run, with no atom moved and the spins started along c. All the others leave it out. In our tests on four compounds of Pb, formation energies lay 0.12 eV per atom below measured enthalpies on average without the coupling, and 0.03 below with it.", "The hull is built from a list of measured and predicted phases of these elements, in the same method. Most of those were relaxed by a learned potential and then loosely by DFT, which in a few left the potential's cell as it was.", "The energies of the metals with a U, and of O₂, F₂ and Cl₂, each have a shift that is fitted to measured formation enthalpies.", "A label such as F1 counts that element's sites, in the structure's order.", "The formation energy is relative to bcc Rb, fcc Pb, Cu's fitted energy and F₂'s fitted energy.", "Our list of phases has no other structure of this formula, so none was compared.", "In our tests on five chlorides and bromides, the gap in r²SCAN with a U was up to 1.5 eV too narrow. We have tested no fluoride, whose gap may be several eV too narrow.", "r²SCAN+U can choose the wrong magnetic order, or give one to a crystal that really has none.", "Where Cu is beyond divalent, the gap and the moments can be false: r²SCAN with a U gave both to LaCuO₃, whose films are paramagnetic metals (Wang et al., arXiv:2504.07369, 2025)."], "caution": "Some of these results are doubtful; see the notes after them.", "structure": {"cell": {"a": 7.363, "b": 8.019, "c": 10.103}, "sites": [["Rb", "4e", 0, 0.25, 0.5919], ["Pb", "4a", 0, 0, 0], ["Cu", "4c", 0.25, 0.25, 0.25], ["F", "4e", 0, 0.25, 0.1979], ["F", "4e", 0, 0.25, 0.8708], ["F", "16j", 0.2137, 0.085, 0.3792]], "relaxed_in": "r²SCAN+U (U = 3 eV on Cu)", "before_relaxation": {"source": "a calculated one from the Alexandria database", "space_group": "Imma", "cell": {"a": 7.664, "b": 7.991, "c": 10.163}, "sites": [["Rb", "4e", 0, 0.25, 0.5872], ["Pb", "4a", 0, 0, 0], ["Cu", "4c", 0.25, 0.25, 0.25], ["F", "4e", 0, 0.25, 0.1952], ["F", "4e", 0, 0.25, 0.8755], ["F", "16j", 0.2245, 0.0792, 0.3826]]}}, "values": {"formation_energy_eV_per_atom": -2.284, "energy_above_hull_meV_per_atom": 98, "band_gap_eV": 0.38, "gap_is_direct": true, "least_direct_gap_eV": 0.38, "density_g_per_cm3": 5.24, "volume_Å3_per_atom": 16.57, "magnetic_order": "antiferromagnetic", "kind_of_order_is_decided_in_this_method": true, "net_moment_μB_per_formula_unit": 0.0, "formation_energy_with_spin_orbit_eV_per_atom": -2.242, "band_gap_with_spin_orbit_eV": 0.37, "dimensions_of_bonding": 3, "is_polar": false, "nearest_neighbours_Å": {"Cu–F": 1.88, "Pb–F": 2.39, "Rb–F": 2.82}, "neighbours": {"Rb": "9 F (1 at 2.82, 4 at 2.97 and 4 at 3.13 Å) [2 more F at 3.70 Å]", "Pb": "8 F (2 at 2.39, 4 at 2.53 and 2 at 2.83 Å)", "Cu": "6 F (4 at 1.88 and 2 at 1.91 Å) [CuF₆ octahedron, angles 87 to 93°]", "F1": "2 Cu at 1.91 Å (148° apart) and 2 Pb at 2.83 Å", "F2": "2 Pb at 2.39 Å (114° apart) and 1 Rb at 2.82 Å", "F3": "1 Cu at 1.88 Å, 1 Pb at 2.53 Å (Cu–F–Pb 114°) and 2 Rb at 2.97 and 3.13 Å"}, "shortest_distances_of_other_pairs_Å": {"Cu–Cu": 3.68, "Pb–Cu": 3.71, "Rb–Cu": 3.91}, "lowest_mixture_of_other_formulas": [{"formula": "Rb2PbF6", "space_group": "P-3m1", "share_of_atoms": 0.5, "formation_energy_eV_per_atom": -2.65, "structure_is_by_analogy": true}, {"formula": "CuF2", "space_group": "P2_1/c", "share_of_atoms": 0.25, "formation_energy_eV_per_atom": -1.878, "structure_is_from": "the Materials Project"}, {"formula": "Pb2CuF6", "space_group": "Cmce", "share_of_atoms": 0.25, "formation_energy_eV_per_atom": -2.352, "structure_is_from": "our own calculations"}], "energy_above_that_mixture_meV_per_atom": 98}, "notes_on_the_results": {"notes": ["DFT reaches this structure both by itself and after a learned potential has taken the relaxation's first steps. No distortion of lower symmetry was looked for, except any that an order of spins or orbitals brings, so the crystal may be unstable against one.", "Through its 8 F, Pb shares edges with 2 Pb and 4 Cu. Through its 6 F, Cu shares edges with 4 Pb, and corners with 2 Cu (Cu–F–Cu 148°). That count leaves out Rb.", "Against the structure on which the magnetic orders were first compared, the lowest one's relaxation strains the crystal by up to 1.8% and shifts atoms by up to 0.07 Å.", "Occupations of the d shells' natural orbitals, out of 1 for each spin, with U = 3 eV on Cu: Cu, majority 0.99 × 4, 0.98 and minority 0.99 × 3, 0.49, 0.37.", "The electrons with a U may settle in several states, and this is the lowest that a search found in this cell.", "The band gap is direct, at the zone-boundary point k = (0.5, 0, 0.5). Here k is in the reciprocal axes of the conventional cell.", "Spin–orbit coupling changes the gap by at most a third, and on average narrows the direct gaps by under a third of the least one, so the bands are taken not to be inverted by it."]}, "run_times": {"relaxation_and_ground_state": ["The learned potential PET-MAD, first guess at the structure, which DFT may not use (18 atoms): 16 s on 4 vCPUs (Intel Xeon).", "r²SCAN+U single point, 14 runs (18 atoms): from 13 s (3×3×3 k-mesh, spin-polarised, light settings) to 79 s (3×3×3 k-mesh, spin-polarised) on 4 vCPUs (Intel Xeon), summing to 7.2 min.", "r²SCAN+U single point, 11 runs (spin-polarised): from 12 s (36 atoms, 32 k-points, light settings) to 57 s (72 atoms, 16 k-points, light settings) on 16 vCPUs, summing to 5.2 min.", "r²SCAN+U search for the lowest filling of the orbitals, 3 runs (18 atoms, 2×2×2 k-mesh, spin-polarised, light settings): 26 s to 9.3 min each on 4 vCPUs (Intel Xeon), summing to 13 min.", "r²SCAN+U relaxation, 5 runs (spin-polarised): from 11 s (18 atoms, 4×4×4 k-mesh, 5 steps) to 86 s (36 atoms, 64 k-points, 7 steps) on 16 vCPUs, summing to 3.3 min.", "r²SCAN+U single point with band energies, 3 runs (18 atoms, spin-polarised): from 18 s (45 k-points, bands at 15 k-points) to 60 s (128 k-points, bands at 133 k-points) on 16 vCPUs (Intel Xeon), summing to 1.7 min.", "r²SCAN+U+SOC single point with band energies, 2 runs (18 atoms, 45 k-points): 47 s (bands at 15 k-points) and 54 s (with a search for the band edges over many further k-points) on 16 vCPUs (Intel Xeon).", "Together these used 4.5 vCPU-hours."]}}